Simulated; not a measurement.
{"formula": "ScTaRu2", "space_group": "P4/mmm", "property": "surface energy and work function", "of": {"face": "(1 0 1)", "terminations": ["Sc, with Ru at 0.67 Å beneath it as cut", "Ru, with Ta at 0.74 Å beneath it as cut"]}, "method": {"name": "r²SCAN on a slab", "program": "dft", "known_error": "In our r²SCAN tests, work functions were 0.2 eV too low on average and up to 0.7 (37 faces of 16 crystals), and five elements' mean surface energies within 21% of measurement; compounds' are untested."}, "notes": ["The surface stress is rough: in our test on one face of a metal, it went from 0.8 to 1.9 N/m with the mesh and the thickness.", "The cut breaks 17.7 Sc–Ru (2.80 Å), 17.7 Ta–Ru (2.71 Å), 13.3 Ru–Ru (3.04 to 3.16 Å), 4.4 Sc–Sc (3.16 Å), 4.4 Sc–Ta (3.20 Å) and 4.4 Ta–Ta (3.16 Å) bonds per nm², for the two new faces together.", "The slab's two sides differ, so its energy and stress are their means, and any pair of numbers is in the order of the terminations.", "The slab is bare and stoichiometric. A learned potential (PET-OMat) chose its cut and starting positions, from which r²SCAN relaxed it, with its middle held. A reconstruction may have been missed, and no other thickness was tried.", "The values leave out spin–orbit coupling."], "structure": {"cell": {"a": 3.165, "c": 6.397}, "sites": [["Sc", "1a", 0, 0, 0], ["Ta", "1b", 0, 0, 0.5], ["Ru", "2h", 0.5, 0.5, 0.2623]], "relaxed_in": "r²SCAN", "starting_structure": "a calculated one from the Open Quantum Materials Database", "slab": {"atoms": 24, "thickness_A": 17.0, "surface_cell": {"a": 3.16, "b": 7.14, "gamma": 90.0}}}, "values": {"mean_surface_energy_J_per_m2": 2.8, "work_function_eV": [3.48, 4.05], "mean_tensile_surface_stress_averaged_over_directions_N_per_m": 1.9, "outer_atoms_move_out_from_slab_middle_A": [{"Sc": -0.05}, {"Ru": -0.19}]}, "ground_state": {"method": "r²SCAN", "program": "dft", "energy_above_hull_meV_per_atom": 0, "magnetic_order": "none"}, "notes_on_the_results": {"notes": ["Another cut of this face gives 2.78 J/m²."]}, "run_times": {"this_property": ["The learned potential PET-OMat, first guess at the structure, which DFT may not use (4 atoms): 6 s on 4 vCPUs (Intel Xeon).", "The learned potential PET-OMat, screening and relaxations of candidate slabs, 3 runs (at most 112 atoms): from 19 s (1 face) to 1.8 min (14 faces) on 16 vCPUs, summing to 2.6 min.", "r²SCAN relaxation in a fixed cell (8 atoms, 144 k-points, cell with vacuum, 4 steps): 36 s on 4 vCPUs (Intel Xeon).", "r²SCAN relaxation in a fixed cell, 4 runs (cell with vacuum): from 8 s (16 atoms, 81 k-points, 4 steps) to 1.8 min (48 atoms, 36 k-points, 5 steps) on 16 vCPUs, summing to 3.3 min.", "r²SCAN single point, 6 runs: from 16 s (4 atoms, 3,564 k-points) to 62 s (8 atoms, 1,656 k-points) on 4 vCPUs (Intel Xeon), summing to 3.6 min.", "r²SCAN single point, 4 runs: from 15 s (8 atoms, 1,701 k-points) to 1.7 min (48 atoms, 72 k-points, cell with vacuum) on 16 vCPUs (Intel Xeon), summing to 4.1 min.", "Together these used 3.0 vCPU-hours.", "These runs were for 5 cuts of its faces together."]}}